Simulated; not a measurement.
{"formula": "MgCdZn2Se4", "space_group": "I-42m", "property": "surface energy and band edges", "of": {"face": "(0 0 1)", "termination": "half a plane of Zn, with 2 Se at 1.36 Å beneath it as cut"}, "method": {"name": "r²SCAN+rVV10 on a slab, with HSE06 for the band edges that are marked so", "program": "dft", "known_error": "In our tests on ten faces, ionisation energies were on average 0.4 eV off in HSE06 and 0.8 in r²SCAN, and up to 1.1 and 1.7 too low (MgO), and seven faces' affinities 0.3 and 0.4 eV off on average, and up to 0.9 and 1.2; the surface energy is untested."}, "notes": ["The cut leaves half of one plane on each side, and a face that ends in a whole plane can have very different values.", "The cut breaks 11.9 Zn–Se (2.46 Å) bonds per nm², for the two new faces together.", "The slab is bare and stoichiometric. A learned potential (PET-OMat) chose its cut and starting positions, from which r²SCAN+rVV10 relaxed it, with its middle held. A reconstruction may have been missed.", "The remaining notes are on the crystal's structure and ground state.", "The gap in r²SCAN+rVV10 is typically 20 to 30% too narrow, by our tests."], "caution": "Some of these results are doubtful; see the notes after them.", "values": {"surface_energy_J_per_m2": 0.64, "ionisation_energy_eV": 5.94, "electron_affinity_eV": 4.03, "ionisation_energy_hse06_eV": 6.22, "electron_affinity_hse06_eV": 3.79, "gap_at_face_eV": 1.91, "tensile_surface_stress_averaged_over_directions_N_per_m": -0.2, "outer_atoms_move_out_from_slab_middle_A": {"Zn": -1.2}}, "structure": {"cell": {"a": 5.795, "c": 11.774}, "sites": [["Mg", "2a", 0, 0, 0], ["Cd", "2b", 0, 0, 0.5], ["Zn", "4d", 0, 0.5, 0.25], ["Se", "8i", 0.2438, 0.2438, 0.1343]], "relaxed_in": "r²SCAN+rVV10", "starting_structure": "a calculated one from the Alexandria database", "slab": {"atoms": 32, "thickness_A": 23.5, "surface_cell": {"a": 5.79, "b": 5.79, "gamma": 90.0}}}, "ground_state": {"method": "r²SCAN+rVV10", "program": "dft", "energy_above_hull_meV_per_atom": 22, "magnetic_order": "none"}, "notes_on_the_results": {"notes": ["Relaxing moves Zn atoms by up to 1.2 Å, so the values are of a face that has rearranged, and may no longer end as it was cut."]}, "run_times": {"this_property": ["The learned potential PET-OMat, first guess at the structure, which DFT may not use (8 atoms): 8 s on 4 vCPUs (Intel Xeon).", "The learned potential PET-OMat, screening and relaxations of candidate slabs, 3 runs (at most 128 atoms): from 28 s (1 face) to 5.5 min (13 faces) on 16 vCPUs, summing to 6.5 min.", "r²SCAN+rVV10 single point, 5 runs (cell with vacuum): from 13 s (40 atoms, 3 k-points) to 57 s (64 atoms, 8 k-points) on 16 vCPUs (AMD EPYC), summing to 2.3 min.", "r²SCAN+rVV10 single point, 3 runs (24 atoms, cell with vacuum): from 18 s (4 k-points) to 58 s (16 k-points) on 4 vCPUs (AMD EPYC), summing to 99 s.", "r²SCAN+rVV10 single point, 5 runs: from 9 s (8 atoms, 80 k-points) to 50 s (40 atoms, 8 k-points, cell with vacuum) on 4 vCPUs, summing to 2.3 min.", "r²SCAN+rVV10 relaxation in a fixed cell, 2 runs (cell with vacuum, 4 steps): 40 s (24 atoms, 9 k-points) and 89 s (40 atoms, 3 k-points) on 4 vCPUs.", "r²SCAN+rVV10 relaxation in a fixed cell, 4 runs (cell with vacuum): from 17 s (24 atoms, 9 k-points, 4 steps) to 47 s (64 atoms, 3 k-points, 5 steps) on 16 vCPUs (AMD EPYC), summing to 1.9 min.", "r²SCAN+rVV10 single point with band energies, 3 runs (cell with vacuum): from 41 s (40 atoms, 9 k-points, bands at 13 k-points) to 2.8 min (64 atoms, 8 k-points, bands at 18 k-points) on 16 vCPUs (AMD EPYC), summing to 4.2 min.", "r²SCAN+rVV10 single point with band energies, 2 runs (8 atoms, bands at 1 k-point): 7 s (75 k-points) and 8 s (32 k-points) on 4 vCPUs (AMD EPYC).", "HSE06 single point with band energies (8 atoms, 75 k-points, bands at 1 k-point): 24 s on 16 vCPUs (AMD EPYC).", "HSE06 single point, 3 runs (cell with vacuum): from 31 s (24 atoms, 4 k-points) to 78 s (40 atoms, 3 k-points) on 16 vCPUs (AMD EPYC), summing to 2.8 min.", "Together these used 5.3 vCPU-hours.", "These runs were for 3 cuts of its faces together."]}}